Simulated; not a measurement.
{"formula": "Zr2Cu2Au", "space_group": "P4/mbm", "property": "Mössbauer parameters", "of": {"nucleus": "197Au"}, "method": {"name": "r²SCAN", "program": "dft", "known_error": "Those of linear gold(I) were 11 to 38% too small, and those of square-planar gold(III) up to 1.9 mm/s off, most of all where the measured one is near zero."}, "notes": ["Spin–orbit coupling is left out, which can move the gradients at and beside Au. In our tests it moved some heavy elements' by next to nothing, and Bi's in Bi₂Se₃ by over half.", "The line was fitted to shifts from −1.47 to +2.45 mm/s, so one outside that range may be further off."], "structure": {"cell": {"a": 6.902, "c": 3.585}, "sites": [["Zr", "4g", 0.172, 0.672, 0], ["Cu", "4h", 0.3748, 0.8748, 0.5], ["Au", "2b", 0, 0, 0.5]], "relaxed_in": "r²SCAN", "starting_structure": "a calculated one from the Alexandria database"}, "values": {"sites": {"Au": {"isomer_shift_mm_per_s": null, "quadrupole_splitting_mm_per_s": 3.2, "Vzz_1e21_V_per_m2": 30.1, "asymmetry": 0, "Vzz_axis": "along c"}}}, "ground_state": {"method": "r²SCAN", "program": "dft", "energy_above_hull_meV_per_atom": 22, "magnetic_order": "none"}, "notes_on_the_results": {"notes": ["The parameters are for atoms at rest. Velocities are for the γ ray of 77.3 keV. The splitting has the sign of eQVzz, for the ground level's tabulated quadrupole moment Q of +547 mb (Stone, IAEA, INDC(NDS)-0833, 2021).", "At Au the isomer shift comes out as +3.67 mm/s.", "By Löwdin's projections in the DFT code, Au's d orbitals hold 9.57 electrons, and dxy + dx²−y² − (dxz + dyz)/2 − dz² is −0.03, with z along the axis of Vzz. These counts move charge from anions to cations, so they compare only between sites with like neighbours, and to about 0.03 electron. A positive imbalance makes Vzz more positive, but uneven p orbitals, which aren't counted, often outweigh it.", "The isomer shift is against a source in Pt, from the density at the nucleus by a straight line that is fitted to the measured shifts of 12 sites. It misses those by nearly a fifth of their range, so the shift isn't given as a value."]}, "run_times": {"this_property": ["r²SCAN single point with electric field gradients (10 atoms, 2,352 k-points): 86 s on 4 vCPUs (Intel Xeon).", "r²SCAN single point with electric field gradients on a coarser k-mesh as a check (10 atoms, 1,078 k-points): 38 s on 4 vCPUs (Intel Xeon).", "r²SCAN single point (10 atoms, 504 k-points): 33 s on 4 vCPUs (AMD EPYC).", "Together these used 10 vCPU-minutes."]}}